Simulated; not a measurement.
{"formula": "RbBSe3", "space_group": "P2_1/c", "property": "band gap", "method": {"name": "HSE06, without phonons or spin–orbit coupling, but for the values that name the coupling", "program": "dft", "known_error": "In our tests on 150 semiconductors to which it gave 1 to 4 eV, HSE06 missed the measured gap by 0.3 eV on average, and was up to about 1 eV too narrow in ionic ones."}, "notes": ["HSE06's band edges were sought on its k-mesh, at points where the ground state's bands lie at or near their edges, and where its own levels pointed to a narrower gap. So a place that symmetry doesn't fix is usually taken from those bands, and is only rough.", "Coordinates of k are in the reciprocal axes of the conventional cell."], "structure": {"cell": {"a": 7.211, "b": 12.312, "c": 6.169, "beta": 105.11}, "sites": [["Rb", "4e", 0.2437, 0.0764, 0.2948], ["B", "4e", 0.1982, 0.7294, 0.1789], ["Se", "4e", 0.0353, 0.6921, 0.8633], ["Se", "4e", 0.2969, 0.5872, 0.3384], ["Se", "4e", 0.4427, 0.6805, 0.6767]], "relaxed_in": "r²SCAN+rVV10", "starting_structure": "a measured one from the Crystallography Open Database"}, "values": {"band_gap_eV": 2.5, "gap_type": "indirect", "valence_top_at": "near k = (0.05, 0, −0.17)", "conduction_bottom_at": "near k = (0.17, 0, 0.33)", "least_direct_gap_eV": 2.62, "least_direct_gap_at": "near k = (0.05, 0, 0.26)", "band_gap_with_spin_orbit_eV": 2.49}, "ground_state": {"method": "r²SCAN+rVV10", "program": "dft", "energy_above_hull_meV_per_atom": 0, "band_gap_eV": 1.83, "magnetic_order": "none"}, "notes_on_the_results": {"notes": ["At their nearest, the two edges' k-points lie 0.29 Å⁻¹ apart.", "The gap with spin–orbit coupling is HSE06's, less the 0.01 eV that the coupling takes from the gap in r²SCAN on this structure."]}, "run_times": {"this_property": ["HSE06 single point with band energies (20 atoms, 18 k-points, bands at 9 k-points): 45 s on 32 vCPUs (AMD EPYC).", "r²SCAN single point (20 atoms, 18 k-points): 28 s on 4 vCPUs (AMD EPYC).", "r²SCAN single point (20 atoms, 90 k-points): 13 s on 16 vCPUs (AMD EPYC).", "r²SCAN single point with band energies, 3 runs (20 atoms, 18 k-points): from 12 s (bands at 24 k-points) to 17 s (bands at 60 k-points) on 16 vCPUs (AMD EPYC), summing to 42 s.", "r²SCAN single point with band energies (20 atoms, 18 k-points, bands at 12 k-points): 42 s on 4 vCPUs (AMD EPYC).", "r²SCAN+SOC single point with band energies (20 atoms, 18 k-points, with a search for the band edges over many further k-points): 29 s on 16 vCPUs (AMD EPYC).", "Together these used 51 vCPU-minutes.", "Of these, the runs added for a study of the band edges with spin–orbit coupling (methods run: r²SCAN, r²SCAN+SOC) used 27 vCPU-minutes.", "A calculation may also rest on runs that weren't added for it."]}}